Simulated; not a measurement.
{"subject": "A step of wet etching: the Si–Ge bond of SiH₂(OH)–GeH₃, attacked in water by H₂O₂ with HF, as an oxidant, with 3 further water molecules", "context": "The cluster is a free molecule that stands for one site of SiGe, with no lattice to hold it. The etchant is met in mixtures of HF and H₂O₂. Clusters and etchants are crossed systematically, so this needn't be a workable etch, and one step's rate isn't a film's etch rate.", "cluster_smiles": "O[SiH2:1][GeH3:2]", "etchant_smiles": "[OH:3][OH:4].F", "numbered_atoms": "1 is the centre, 2 leaves it, and 3 or an atom like it attacks, and parts from 4. Protons on N, O, S and halogens are free to move, so the names are of the starting forms.", "total_charge": 0, "method": {"search": "A learned potential (OrbMol-v2), with a correction for the solvent that we fitted to DFT, searched at random for the complexes, intermediates and saddles, with protons passing directly or by way of the other molecules. It kept only paths on which the named etchant breaks the named bond, though a water may bind the centre too, and which leave the cluster's other bonds whole. So an attack by another of the molecules, on another bond or on a capping group may be faster. Most of that search ran on a quicker network that we taught to copy the potential, which then refined the lowest. All structures are closed shells, so no path by way of radicals, or of the solid's own electrons and holes, was searched.", "structures_and_vibrations": "B3LYP-D4 in PySCF, in a C-PCM continuum of water with SMD's radii (but at least 2 Å for metals), then converged the lowest candidates, followed each saddle downhill to both its ends by relaxations in short steps, and gave the vibrations, by differences of its forces. Its basis is def2-SVP on H to F, and def2-TZVP on heavier atoms without the main groups' f functions, with diffuse functions on N, chalcogens and halogens. Every structure, vibration and energy here is from DFT or beyond. ", "energies": "Final energies are single points by PySCF, in the def2-TZVPD basis with density fitting, in SMD's continuum of water at 25 °C, with SMD18's radii for Br and I and at least 2 Å for each metal. Elements past Kr have def2's scalar-relativistic core potentials, and there is no other relativity, no spin–orbit coupling and no counterpoise correction. The second continuum is C-PCM, with 1.2 times the van der Waals radii (1.32 Å for H, and at least 2.4 Å for metals) and no surface tensions. The values in a vacuum are on the same structures. There most ions with two or more negative charges don't bind their last electrons, which only the basis holds in. CCSD(T) is a composite estimate of its basis limit in a vacuum, with ωB97M-V's solvation energy added: Hartree–Fock in quadruple zeta, MP2's correlation extrapolated from triple and quadruple zeta (both by PySCF), and Psi4's DLPNO-CCSD(T) less its local MP2 in triple zeta, with its normal cut-offs, but for a tight one on pairs and looser ones on triples. The bases are jun-cc-pV(n+d)Z for H, B to F and Al to Cl, cc-pwCVnZ for the d block, and aug-cc-pwCVnZ less its highest diffuse shell for the heavier p block, with core potentials from Cu on. The d block's outer cores and the heavier p block's d shells are correlated, and other cores are frozen. On 14 small reactions of ours, the local approximation was 0.014 eV (0.6% of their mean size) from canonical CCSD(T) on average, and at most 0.04 eV (3%), and bound every complex a little too weakly.", "charges_and_bond_orders": "Charges, Wiberg's bond orders (both in intrinsic atomic orbitals) and frontier levels are ωB97M-V's in SMD. Atoms are numbered by their lines in that point's own structure, and angles are in degrees.", "free_energies": "A free energy adds to each method's energy the zero-point and thermal terms of a rigid rotor and harmonic oscillator, with Grimme's free-rotor entropy for soft modes, at 1 mol/L. Each state is the lowest arrangement that was found for it, with no symmetry number or entropy of conformers, so values are for one bond. Changes of conformer and of hydrogen bonds, the moves of protons away from an intermediate's centre or within the reactants' and products' complexes, and a metal's uptake of water are all taken to be fast.", "barriers_and_rates": "The barrier is the largest rise in free energy along the path, from the separate reactants, their complex, or any intermediate that is reached before that rise's top. B3LYP-D4, with estimated thermal terms, judges which minima off the path are so reached. But where such a minimum seemed deep enough to raise the barrier, and its way in lay within about 30 kJ/mol of that top, ωB97M-V at 25 °C settles it for all methods. Every method's barrier is along the path that is lowest by ωB97M-V, which needn't be its own lowest. Rates are Eyring's, with no tunnelling or recrossing. The continuum is that of pure water at 25 °C at every temperature, which is a rough stand-in for a hot or concentrated bath, and its own entropy is counted in the energy. Bringing molecules together costs a gas's entropy here, so a barrier from the separate reactants probably grows too fast with temperature, by roughly 15 kJ/mol in 100 K, and these rates give no reliable activation energy."}, "known_errors": "These calculations missed their check against measurements, in every method. On 31 measured rates of molecules in water, ωB97M-V's barriers are 13 kJ/mol (17%) off on average, which is over a hundredfold in rate. It orders 49 of 53 clearly different pairs of molecules' rates rightly, but its differences are about as far off as the measured ones are large. Against 19 etch rates of Si, Ge and their compounds, each taken as one site's barrier, it's 27 kJ/mol (30%) off, and orders only 16 of 21 clear pairs rightly, so it doesn't predict selectivities. Its 22 activation energies are 30 kJ/mol (51%) too low on average. No molecule tested an oxidation, fluoride's attack on Si, or any bond of Si or Ge but Si–O, and nothing tested HfO₂, ZrO₂, a low-k film or any III–V compound but AlN. For bonds of Ge, ωB97M-V rightly makes SiGe slower than Si in TMAH, but with a barrier 40 kJ/mol (46%) too high. That of Ge in H₂O₂ is 57 (83%) too high, which wrongly makes it slower than Si there, though it really etches far faster. In our oxidations by peroxides, ωB97M-V is on average 14 kJ/mol (about 12% of the barrier) above CCSD(T) at 100 highest saddles whose O–O is over 1.7 Å, by up to 49, but on average level with it at 292 shorter ones. So a barrier with a long O–O is probably too high, and its choice between two mechanisms with unlike O–O lengths is unreliable. The products' complex is the lowest oxidised form that was found, which may lie further steps beyond the last saddle. In our own tests, three new searches in place of the one, with an earlier and less thorough way of following them up, moved 102 barriers by 4 kJ/mol (6%) on average, 13 of them by over 10, and by at most 26. Converging and vibrating the structures again in a triple-zeta basis on every atom moved 21 smaller cases' barriers by 1.2 kJ/mol (1.4%) on average, and by at most 4. The forces leave out the grid's response. Adding it, on a finer grid, moved 34 structures' free energies by 0.3 kJ/mol on average (0.4% of a typical barrier), and by at most 3.", "separate_reactants": {"about": "The zero of every level is the cluster alone at 1 mol/L, and the etchant together with its waters at 1 mol/L, each in the continuum. That leaves out the coming together of HF and H₂O₂ from a dilute bath, whose free energy is +10 kJ/mol by ωB97M-V at 1 mol/L, from three waters round each.", "cluster": {"centre": "Si2", "centre's_charge": 0.92, "centre's_neighbours": [{"atoms": "Si2–Ge3", "group": "GeH₃, which leaves", "length_ang": 2.392, "bond_order": 0.96, "charge": 0.18}, {"atoms": "Si2–O1", "group": "OH", "length_ang": 1.669, "bond_order": 0.75, "charge": -0.91, "hydrogen_bonds_accepted": 0, "angle_from_the_leaving_atom": 112}, {"atoms": "Si2–H5", "group": "H", "length_ang": 1.482, "bond_order": 0.93, "charge": -0.16, "angle_from_the_leaving_atom": 111}, {"atoms": "Si2–H6", "group": "H", "length_ang": 1.488, "bond_order": 0.9, "charge": -0.18, "angle_from_the_leaving_atom": 110}], "highest_filled_eV": -9.682, "lowest_empty_eV": 0.951}, "etchant_with_its_waters": {"molecules": "H₂O₂ + HF + 3 H₂O", "highest_filled_eV": -10.851}}, "mechanism": "oxidation in several steps", "lowest_path_found": [{"point": "the reactants' complex", "molecules": "GeSiH₆O + H₂O₂ + HF + 3 H₂O", "free_energy_at_25_C_kJ_per_mol": {"ωB97M-V": 19.2, "PBE0-D3(BJ)": 11.6, "r²SCAN-D4": 12.6, "LC-ωPBE-D3(BJ)": 16.7, "ωB97M-V in C-PCM": 22.4}, "energy_without_thermal_terms_by_ωB97M-V_kJ_per_mol": -30.2, "centre": "Si2", "centre's_charge": 0.9, "centre's_neighbours": [{"atoms": "Si2–Ge3", "group": "GeH₃, which leaves", "length_ang": 2.392, "bond_order": 0.96, "charge": 0.18}, {"atoms": "Si2–O1", "group": "OH", "length_ang": 1.666, "bond_order": 0.74, "charge": -0.89, "hydrogen_bonds_accepted": 1, "angle_from_the_leaving_atom": 112}, {"atoms": "Si2–H11", "group": "H", "length_ang": 1.482, "bond_order": 0.93, "charge": -0.15, "angle_from_the_leaving_atom": 111}, {"atoms": "Si2–H12", "group": "H", "length_ang": 1.488, "bond_order": 0.9, "charge": -0.17, "angle_from_the_leaving_atom": 109}], "imaginary_modes_counted_as_real_per_cm": ["38i"]}, {"point": "saddle 1", "what": "Between the two ends of its descents, Si2–O5 forms, H17 moves from O9 to O1, H18 moves from O5 to F6, H19 moves from O8 to O7, H21 moves from O7 to O9 and H22 moves from F6 to O8.", "unstable_mode_per_cm": "379i", "that_mode_mostly_changes": ["O7–H21", "O9–H21"], "free_energy_at_25_C_kJ_per_mol": {"ωB97M-V": 62.0, "PBE0-D3(BJ)": 55.9, "r²SCAN-D4": 51.1, "LC-ωPBE-D3(BJ)": 54.9, "ωB97M-V in C-PCM": 67.7}, "energy_without_thermal_terms_by_ωB97M-V_kJ_per_mol": 17.2, "centre": "Si2", "centre's_charge": 0.87, "centre's_neighbours": [{"atoms": "Si2–Ge3", "group": "GeH₃, which leaves", "length_ang": 2.394, "bond_order": 0.96, "charge": 0.16}, {"atoms": "Si2–O1", "group": "OH", "length_ang": 1.746, "bond_order": 0.59, "charge": -0.87, "hydrogen_bonds_accepted": 1, "angle_from_the_leaving_atom": 100}, {"atoms": "Si2–O5", "group": "OH(O)", "length_ang": 2.271, "bond_order": 0.22, "charge": -0.42, "hydrogen_bonds_accepted": 0, "angle_from_the_leaving_atom": 88}, {"atoms": "Si2–H11", "group": "H", "length_ang": 1.479, "bond_order": 0.92, "charge": -0.16, "angle_from_the_leaving_atom": 116}, {"atoms": "Si2–H12", "group": "H", "length_ang": 1.477, "bond_order": 0.91, "charge": -0.16, "angle_from_the_leaving_atom": 118}], "other_changing_bonds": [{"atoms": "O1–H17", "length_ang": 1.548, "bond_order": 0.18}, {"atoms": "O5–H18", "length_ang": 1.067, "bond_order": 0.58}, {"atoms": "F6–H18", "length_ang": 1.341, "bond_order": 0.25}, {"atoms": "O7–H21", "length_ang": 1.259, "bond_order": 0.37}, {"atoms": "O8–H19", "length_ang": 1.575, "bond_order": 0.17}, {"atoms": "O9–H17", "length_ang": 1.026, "bond_order": 0.65}, {"atoms": "O9–H21", "length_ang": 1.162, "bond_order": 0.46}]}, {"point": "intermediate 1", "what": "an adduct", "molecules": "GeSiH₈O₃ + HF + 3 H₂O", "free_energy_at_25_C_kJ_per_mol": {"ωB97M-V": 30.7, "PBE0-D3(BJ)": 32.4, "r²SCAN-D4": 31.7, "LC-ωPBE-D3(BJ)": 32.6, "ωB97M-V in C-PCM": 34.3}, "energy_without_thermal_terms_by_ωB97M-V_kJ_per_mol": -14.5, "centre": "Si2", "centre's_charge": 0.85, "centre's_neighbours": [{"atoms": "Si2–Ge3", "group": "GeH₃, which leaves", "length_ang": 2.392, "bond_order": 0.96, "charge": 0.21}, {"atoms": "Si2–O1", "group": "OH₂", "length_ang": 2.413, "bond_order": 0.17, "charge": -0.76, "hydrogen_bonds_accepted": 0, "angle_from_the_leaving_atom": 84}, {"atoms": "Si2–O5", "group": "O(O)", "length_ang": 1.743, "bond_order": 0.59, "charge": -0.54, "hydrogen_bonds_accepted": 1, "angle_from_the_leaving_atom": 96}, {"atoms": "Si2–H11", "group": "H", "length_ang": 1.477, "bond_order": 0.92, "charge": -0.16, "angle_from_the_leaving_atom": 118}, {"atoms": "Si2–H12", "group": "H", "length_ang": 1.477, "bond_order": 0.92, "charge": -0.17, "angle_from_the_leaving_atom": 118}], "imaginary_modes_counted_as_real_per_cm": ["17i"]}, {"point": "saddle 2", "what": "Between the two ends of its descents, Ge3–O4 forms, Si2–Ge3 breaks, O4–O5 breaks, H16 moves from O1 to F6, H18 moves from F6 to O8 and H22 moves from O8 to O5.", "unstable_mode_per_cm": "267i", "that_mode_mostly_changes": ["O4–O5", "Ge3–O4"], "free_energy_at_25_C_kJ_per_mol": {"ωB97M-V": 89.0, "PBE0-D3(BJ)": 77.6, "r²SCAN-D4": 50.7, "LC-ωPBE-D3(BJ)": 103.1, "ωB97M-V in C-PCM": 90.7}, "energy_without_thermal_terms_by_ωB97M-V_kJ_per_mol": 38.7, "centre": "Si2", "centre's_charge": 1.01, "centre's_neighbours": [{"atoms": "Si2–Ge3", "group": "GeH₃, which leaves", "length_ang": 2.505, "bond_order": 0.72, "charge": 0.12}, {"atoms": "Si2–O1", "group": "OH₂", "length_ang": 1.877, "bond_order": 0.42, "charge": -0.72, "hydrogen_bonds_accepted": 0, "angle_from_the_leaving_atom": 172}, {"atoms": "Si2–O4", "group": "O(O)", "length_ang": 1.719, "bond_order": 0.65, "charge": -0.55, "hydrogen_bonds_accepted": 1, "angle_from_the_leaving_atom": 77}, {"atoms": "Si2–H11", "group": "H", "length_ang": 1.483, "bond_order": 0.88, "charge": -0.19, "angle_from_the_leaving_atom": 96}, {"atoms": "Si2–H12", "group": "H", "length_ang": 1.487, "bond_order": 0.86, "charge": -0.2, "angle_from_the_leaving_atom": 95}], "other_changing_bonds": [{"atoms": "Ge3–O4", "length_ang": 2.703, "bond_order": 0.1}, {"atoms": "O4–O5", "length_ang": 1.571, "bond_order": 0.86}, {"atoms": "F6–H18", "length_ang": 1.207, "bond_order": 0.35}, {"atoms": "O8–H18", "length_ang": 1.148, "bond_order": 0.48}]}, {"point": "the products' complex", "molecules": "GeSiH₆O₂ + HF + 4 H₂O", "free_energy_at_25_C_kJ_per_mol": {"ωB97M-V": -450.6, "PBE0-D3(BJ)": -436.6, "r²SCAN-D4": -446.1, "LC-ωPBE-D3(BJ)": -447.5, "ωB97M-V in C-PCM": -446.9}, "energy_without_thermal_terms_by_ωB97M-V_kJ_per_mol": -505.4, "centre": "Si2", "centre's_charge": 1.36, "centre's_neighbours": [{"atoms": "Si2–Ge3", "group": "GeH₃(O), which leaves", "length_ang": 3.175, "bond_order": 0, "charge": 0.82}, {"atoms": "Si2–O1", "group": "OH", "length_ang": 1.648, "bond_order": 0.76, "charge": -0.91, "hydrogen_bonds_accepted": 1}, {"atoms": "Si2–O4", "group": "O(Ge)", "length_ang": 1.645, "bond_order": 0.75, "charge": -0.97, "hydrogen_bonds_accepted": 1}, {"atoms": "Si2–H11", "group": "H", "length_ang": 1.479, "bond_order": 0.88, "charge": -0.2}, {"atoms": "Si2–H12", "group": "H", "length_ang": 1.479, "bond_order": 0.88, "charge": -0.19}]}], "barrier": {"at_25_C_kJ_per_mol": {"ωB97M-V": 89.0, "PBE0-D3(BJ)": 77.6, "r²SCAN-D4": 51.1, "LC-ωPBE-D3(BJ)": 103.1, "ωB97M-V in C-PCM": 90.7}, "range_over_the_methods_kJ_per_mol": 52.0, "that_range_as_percent_of_ωB97M-V's_barrier": 58, "by_ωB97M-V_it_runs": "from the separate reactants to saddle 2", "its_parts_by_ωB97M-V_kJ_per_mol": {"energy_in_a_vacuum": 25.8, "the_continuum": 12.9, "zero_point_energy": -0.8, "thermal_enthalpy": -0.3, "minus_T_times_entropy": 51.5}, "the_same_rise_by_the_structures'_B3LYP-D4_kJ_per_mol": 76.8}, "rates": [{"celsius": 25, "barrier_by_ωB97M-V_kJ_per_mol": 89.0, "log10_of_the_rate_per_second_with_1_mol_per_L_of_etchant_with_its_parts_together": {"ωB97M-V": -2.8, "PBE0-D3(BJ)": -0.8, "r²SCAN-D4": 3.8, "LC-ωPBE-D3(BJ)": -5.3, "ωB97M-V in C-PCM": -3.1}}, {"celsius": 80, "barrier_by_ωB97M-V_kJ_per_mol": 98.9, "log10_of_the_rate_per_second_with_1_mol_per_L_of_etchant_with_its_parts_together": {"ωB97M-V": -1.8, "PBE0-D3(BJ)": -0.1, "r²SCAN-D4": 3.8, "LC-ωPBE-D3(BJ)": -3.8, "ωB97M-V in C-PCM": -2.0}}], "net_reaction": {"about": "That bond's reaction with the neutral reagent, between separate molecules in the continuum with no explicit water, each at 1 mol/L but for water, which is pure. The path's own products may differ from these, as by taking up water. Against eight measured equilibria, ωB97M-V's net reactions are 28 kJ/mol (109%) too favourable for the four in which HF replaces a borate's OH, and 6 (47%) off on average for the rest.", "smiles": "OO + O[SiH2][GeH3] >> O + O[SiH2][O][GeH3]", "free_energy_at_25_C_kJ_per_mol": {"ωB97M-V": -461.5, "PBE0-D3(BJ)": -439.8, "r²SCAN-D4": -451.2, "LC-ωPBE-D3(BJ)": -454.2, "CCSD(T)": -468.3, "ωB97M-V in C-PCM": -458.6}, "energy_without_thermal_terms_by_ωB97M-V_kJ_per_mol": -477.4}, "other_saddles_or_held_points": {"about": "These are the structures' own B3LYP-D4 energies, with no thermal terms, above the reactants' complex. None is on the paths above.", "list": [{"between": ["the reactants' complex", "an adduct"], "is_a_saddle": true, "energy_kJ_per_mol": 56.2, "changing_bonds_ang": ["Si–O 2.02", "O–H 1.23", "F–H 1.13", "O–H 1.57", "O–H 1.02"]}, {"between": ["the products' complex", "an adduct"], "is_a_saddle": true, "energy_kJ_per_mol": 73.3, "changing_bonds_ang": ["Si–Ge 2.52", "Ge–O 2.62", "O–O 1.66", "O–H 1.48", "O–H 1.05"]}, {"between": ["the reactants' complex", "the products' complex"], "is_a_saddle": true, "energy_kJ_per_mol": 77.8, "changing_bonds_ang": ["Si–Ge 2.50", "Si–O 1.82", "Ge–O 2.80", "O–O 1.52", "O–H 1.64", "O–H 1.46", "F–H 1.00"]}]}, "starts_in_the_search": 7816, "series": ["Si–GeH₃, with H or OH on the centre, in which what changes is the number of OH groups on the centre", "MH₂(OH)–M′H₃, in which what changes is the elements M and M′", "SiH₂(OH)–GeH₃ with each etchant"], "structures_ang": {"the separate cluster": ["O 0.333 -1.542 1.382", "Si -0.451 -0.952 0.032", "Ge 0.114 1.328 -0.421", "H 1.301 -1.498 1.406", "H -1.893 -1.094 0.346", "H -0.136 -1.789 -1.157", "H 1.632 1.480 -0.653", "H -0.284 2.247 0.753", "H -0.616 1.819 -1.689"], "the reactants' complex": ["O -1.264 0.875 -1.055", "Si -1.298 -0.070 -2.427", "Ge -0.634 -2.323 -1.974", "O 0.932 2.159 -0.239", "O 1.953 1.258 -0.706", "F -2.179 -0.111 1.175", "O 0.745 2.285 2.511", "O -0.241 -0.181 2.508", "O 1.758 -0.984 0.873", "H -1.660 0.507 -0.218", "H -0.372 0.581 -3.383", "H -2.665 -0.070 -3.015", "H 0.846 -2.402 -1.536", "H -0.794 -3.197 -3.236", "H -1.493 -2.938 -0.849", "H 0.090 1.735 -0.571", "H 1.899 0.490 -0.080", "H 0.844 2.323 1.528", "H -1.263 -0.152 1.819", "H 0.134 3.004 2.734", "H 0.474 -0.591 1.952", "H 0.066 0.768 2.618", "H 1.542 -1.705 0.257", "H 2.579 -1.260 1.312"], "saddle 1": ["O -2.230 -0.004 -1.102", "Si -1.435 0.670 0.298", "Ge -0.626 -1.339 1.321", "O -0.617 1.487 3.236", "O -0.307 1.849 1.878", "F 2.063 1.523 1.616", "O 1.444 0.165 -2.492", "O 2.581 -0.210 -0.191", "O -0.614 -1.072 -2.793", "H -3.014 -0.553 -0.943", "H -2.564 1.342 0.976", "H -0.481 1.504 -0.459", "H -1.795 -2.110 1.978", "H 0.467 -1.153 2.391", "H -0.053 -2.268 0.224", "H -0.863 2.345 3.624", "H -1.300 -0.681 -2.138", "H 0.747 1.703 1.799", "H 1.875 0.009 -1.582", "H 2.102 -0.084 -3.162", "H 0.391 -0.508 -2.645", "H 2.365 0.462 0.528", "H -0.486 -2.003 -2.541", "H 2.350 -1.074 0.181"], "intermediate 1": ["O 2.195 -1.940 0.634", "Si 0.837 0.025 0.293", "Ge -0.011 -1.206 -1.574", "O 0.134 2.442 1.065", "O -0.131 1.452 0.033", "F -3.967 1.576 1.117", "O -2.622 1.784 -0.868", "O -1.814 1.862 2.813", "O 3.761 -2.340 -1.569", "H 1.694 -2.760 0.769", "H 2.211 0.559 0.213", "H 0.424 -0.399 1.646", "H -1.223 -0.509 -2.228", "H -0.454 -2.614 -1.125", "H 1.077 -1.373 -2.654", "H -3.421 1.645 0.248", "H -1.679 1.649 -0.571", "H -0.590 2.245 1.730", "H 3.258 -1.944 -2.299", "H -2.791 1.078 -1.512", "H -1.628 1.004 3.227", "H -2.634 1.719 2.295", "H 4.590 -1.836 -1.541", "H 2.785 -2.122 -0.141"], "saddle 2": ["O 0.156 1.377 -1.289", "Si 1.075 -0.234 -1.000", "Ge 2.113 -2.411 -0.327", "O 0.706 -0.332 0.676", "O 0.010 0.877 1.400", "F -2.360 1.170 -1.462", "O 0.879 3.340 0.309", "O -2.505 0.358 0.740", "O -1.624 -2.123 0.945", "H 0.399 2.198 -0.759", "H 2.341 0.411 -1.428", "H 0.227 -0.827 -2.067", "H 3.270 -2.325 0.708", "H 2.758 -3.025 -1.610", "H 1.161 -3.516 0.208", "H -0.853 1.336 -1.389", "H 0.222 0.621 2.316", "H -2.494 0.732 -0.345", "H 0.653 2.749 1.054", "H 0.264 4.087 0.380", "H -2.386 -0.638 0.733", "H -1.622 0.663 1.103", "H -1.672 -2.730 0.190", "H -0.717 -1.757 0.915"], "the products' complex": ["O 0.743 1.161 -1.396", "Si 0.986 -0.409 -1.834", "Ge 1.921 -1.991 0.756", "O 0.766 -1.428 -0.561", "O -0.990 0.674 2.433", "F -3.183 -0.058 -0.888", "O 1.262 1.717 1.288", "O -1.725 2.114 -1.560", "O -1.702 -1.141 0.617", "H 1.139 1.546 0.326", "H 2.386 -0.508 -2.300", "H 0.008 -0.789 -2.876", "H 3.182 -1.127 0.612", "H 2.170 -3.476 0.466", "H 1.164 -1.749 2.064", "H -0.186 1.534 -1.472", "H -0.747 0.276 3.282", "H -2.518 -0.553 -0.215", "H 2.053 1.211 1.530", "H -0.147 1.049 2.070", "H -1.950 2.398 -2.459", "H -2.325 1.356 -1.370", "H -0.848 -1.325 0.154", "H -1.460 -0.484 1.333"]}, "run_times": ["search by a learned potential (OrbMol-v2) plus a model of solvation (24 atoms): 695 s on 32 vCPUs (AMD EPYC).", "convergence of saddles, with the descents to their ends, by B3LYP-D4 in C-PCM water, in PySCF, 5 runs (24 atoms): 619 to 951 s each on 8 vCPUs (AMD EPYC, Intel Xeon).", "relaxation of the lowest candidates by B3LYP-D4 in C-PCM water, in PySCF, 4 runs (24 atoms): 291 to 391 s each on 8 vCPUs (AMD EPYC).", "vibrations by B3LYP-D4 in C-PCM water, in PySCF, 6 runs (24 atoms): 565 to 1,015 s each on 16 vCPUs (AMD EPYC, Intel Xeon).", "def2-TZVPD single points in PySCF, in four functionals in SMD water, and in ωB97M-V also in C-PCM and a vacuum, 13 runs (3 to 24 atoms): 18 to 901 s each on 4 vCPUs (AMD EPYC, Intel Xeon).", "search by a learned potential (OrbMol-v2) plus a model of solvation, 4 runs (3 to 10 atoms): 10 to 257 s each on 4 vCPUs (AMD EPYC).", "relaxation of the lowest candidates by B3LYP-D4 in C-PCM water, in PySCF, 5 runs (3 to 15 atoms): 17 to 144 s each on 4 vCPUs (AMD EPYC).", "vibrations by B3LYP-D4 in C-PCM water, in PySCF, 5 runs (3 to 15 atoms): 7 to 336 s each on 4 vCPUs (AMD EPYC).", "search by a learned potential (OrbMol-v2) plus a model of solvation (15 atoms): 381 s on 16 vCPUs (AMD EPYC)."]}